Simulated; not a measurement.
{"formula": "Li14Tc2N9", "space_group": "P-3", "property": "band gap", "method": {"name": "HSE06, without phonons or spin–orbit coupling", "program": "dft", "known_error": "In our tests HSE06 and r²SCAN disagreed on which magnets are half-metals, as on Co₂MnSi and Co₂FeSi, and we have no test of one spin's gap against measurement."}, "notes": ["HSE06 exaggerates a metal's splitting of the spins, and can make a half-metal of one that really has no such gap, or no moments.", "The calculation keeps the crystal's symmetry, so it could miss a gap that needs orbitals or charges to order, or atoms to pair.", "Spin–orbit coupling, which is left out, can open a gap in a partly filled 4d or 5d shell.", "An atomic sphere holds only a third to three quarters of a 4d or 5d ion's spin."], "caution": "Some of these results are doubtful; see the notes after them.", "structure": {"cell": {"a": 5.905, "c": 8.348}, "sites": [["Li", "2c", 0, 0, 0.2375], ["Li", "6g", 0.0454, 0.345, 0.0818], ["Li", "6g", 0.0746, 0.7025, 0.4109], ["Tc", "2d", "1/3", "2/3", 0.7394], ["N", "1a", 0, 0, 0], ["N", "2d", "1/3", "2/3", 0.9563], ["N", "6g", 0.054, 0.6909, 0.6632]], "relaxed_in": "r²SCAN", "starting_structure": "a calculated one from the Alexandria database"}, "values": {"band_gap_eV": 0.0, "gap_of_one_spin_eV": 2.48, "sizes_of_the_largest_moments_within_atomic_spheres_μB": {"Tc": 0.22}}, "ground_state": {"method": "r²SCAN", "program": "dft", "energy_above_hull_meV_per_atom": 0, "band_gap_eV": 0.0, "magnetic_order": "ferromagnetic", "kind_of_order_is_decided_in_this_method": false}, "notes_on_the_results": {"notes": ["The valence and conduction bands overlap, by at least 0.07 eV.", "It is a half-metal in HSE06: the minority spin has a gap of 2.48 eV, with the Fermi level about 2.0 eV above the gap's lower edge.", "HSE06's state is the lower of two that were found with the d or f orbitals filled differently, by 3 meV per atom.", "In r²SCAN it is a half-metal too.", "The remaining notes are on the crystal's structure and ground state.", "The magnetic order is undecided, since the lowest states are too close to rank with confidence. DFT often gives a metal weak moments that the real one lacks, so this one's may not be real."]}, "run_times": {"this_property": ["HSE06 single point with band energies (25 atoms, 72 k-points, bands at 4 k-points, spin-polarised): 1.8 min on 16 vCPUs (Intel Xeon).", "HSE06 single point with band energies (25 atoms, 72 k-points, bands at 4 k-points, spin-polarised): 2.0 min on 32 vCPUs (Intel Xeon).", "PBEsol+U single point, 2 runs (25 atoms, 12 k-points, spin-polarised): 5 to 8 s each on 4 vCPUs (Intel Xeon).", "PBEsol+U search for the lowest filling of the orbitals (25 atoms, 12 k-points, spin-polarised, light settings): 2.0 min on 4 vCPUs (Intel Xeon).", "PBEsol+U single point, 2 runs (25 atoms, 12 k-points, spin-polarised): 7 to 16 s each on 4 vCPUs (Intel Xeon).", "Together these used 1.7 vCPU-hours."]}}